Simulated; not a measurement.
{"formula": "CaV3Sb4", "space_group": "Fmmm", "property": "surface energy and work function", "of": {"face": "(1 1 1)", "terminations": ["Sb, with Ca at 0.17 Å, Sb at 0.82 Å and V at 1.22 Å beneath it as cut", "VSb, with Sb at 0.65 Å beneath it as cut"]}, "method": {"name": "r²SCAN on a slab", "program": "dft", "known_error": "In our r²SCAN tests on four faces of Fe and Ni, work functions were 0.25 to 1.0 eV too low, and Fe's mean surface energy matched measurement; other magnets' are untested."}, "notes": ["The slab was started in the crystal's magnetic order, and no other was tried at the face.", "The surface stress is rough: in our test on one face of a metal, it went from 0.8 to 1.9 N/m with the mesh and the thickness.", "The moments are sizes, for each element's outermost atoms, however deep those lie. Each is within a sphere whose radius is about 0.4 of its atom's shortest bond, so a change in that bond at the face changes the value by that alone.", "The cut breaks 11.2 V–Sb (2.76 to 2.98 Å), 9.8 Ca–Sb (3.16 to 3.48 Å), 5.6 V–V (2.84 to 2.99 Å) and 1.4 Ca–Ca (3.87 Å) bonds per nm², for the two new faces together.", "The slab's two sides differ, so its energy and stress are their means, and any pair of numbers is in the order of the terminations.", "The slab is bare and stoichiometric. A learned potential (PET-OMat) chose its cut and starting positions, from which r²SCAN relaxed it, with its middle held. A reconstruction may have been missed, and no other thickness was tried.", "The values leave out spin–orbit coupling.", "The remaining notes are on the crystal's structure and ground state.", "r²SCAN can give a metal moments that are too large, or that the real one lacks, and can choose the wrong order.", "r²SCAN's large moments on V made several metals' volumes over 5% too large in our tests."], "caution": "The crystal's structure or ground state is in some doubt; see the notes after the results.", "values": {"mean_surface_energy_J_per_m2": 0.81, "work_function_eV": [3.86, 3.71], "mean_tensile_surface_stress_averaged_over_directions_N_per_m": 0.7, "outer_atoms_move_out_from_slab_middle_A": [{"Sb": -0.03}, {"Sb": -0.12, "V": -0.24}], "moment_within_spheres_of_topmost_atoms_μB": [{"V": 1.79}, {"V": 1.93}], "their_moment_within_spheres_in_the_crystal_μB": [{"V": 1.71}, {"V": 1.71}]}, "structure": {"cell": {"a": 5.673, "b": 10.084, "c": 24.122}, "sites": [["Ca", "8i", 0, 0, 0.1954], ["V", "8i", 0, 0, 0.4127], ["V", "16j", 0.25, 0.25, 0.0928], ["Sb", "8h", 0, 0.328, 0], ["Sb", "8i", 0, 0, 0.0645], ["Sb", "16m", 0, 0.156, 0.3179]], "relaxed_in": "r²SCAN", "starting_structure": "a calculated one from the Open Quantum Materials Database", "slab": {"atoms": 96, "thickness_A": 14.5, "surface_cell": {"a": 11.57, "b": 12.39, "gamma": 83.6}}}, "ground_state": {"method": "r²SCAN", "program": "dft", "energy_above_hull_meV_per_atom": 56, "magnetic_order": "antiferromagnetic"}, "notes_on_the_results": {"notes": ["Another cut of this face gives 0.86 J/m², as the mean of its two sides.", "The remaining notes are on the crystal's structure and ground state.", "In its magnetic order, a distortion shifts atoms by up to 0.09 Å, which is averaged out in the structure that is given."]}, "run_times": {"this_property": ["The learned potential PET-OMat, first guess at the structure, which DFT may not use (32 atoms): 9 s on 4 vCPUs (AMD EPYC).", "The learned potential PET-OMat, screening and relaxations of candidate slabs, 3 runs (at most 96 atoms): from 64 s (1 face) to 2.0 min (8 faces) on 16 vCPUs (AMD EPYC), summing to 4.6 min.", "r²SCAN relaxation in a fixed cell (32 atoms, 28 k-points, spin-polarised, cell with vacuum, 4 steps): 60 s on 16 vCPUs (Intel Xeon).", "r²SCAN relaxation in a fixed cell, 4 runs (96 atoms, spin-polarised, cell with vacuum): from 5.8 min (14 k-points, 7 steps) to 10 min (14 k-points, 9 steps) on 32 vCPUs (AMD EPYC), summing to 30 min.", "r²SCAN single point, 6 runs (spin-polarised): from 65 s (32 atoms, 60 k-points, cell with vacuum) to 8.0 min (96 atoms, 30 k-points, cell with vacuum) on 16 vCPUs (AMD EPYC), summing to 28 min.", "r²SCAN single point, 2 runs (96 atoms, 25 k-points, spin-polarised, cell with vacuum): 11 to 13 min each on 32 vCPUs (AMD EPYC).", "Together these used 38 vCPU-hours.", "These runs were for 5 cuts of its faces together."]}}